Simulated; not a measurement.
{"formula": "Ag4Au5Al", "space_group": "P4/mmm", "property": "electric field gradients and quadrupole couplings", "method": {"name": "r²SCAN", "program": "dft", "known_error": "These runs use's own PAW data, which differ from the ground state's."}, "notes": ["The gradients are for atoms at rest. Vzz is the tensor's principal value of largest size. A coupling is the size of eQVzz/h, for the isotope's tabulated quadrupole moment Q (Stone, IAEA, INDC(NDS)-0833, 2021). A site's number counts its element's sites in the structure's order.", "Spin–orbit coupling is left out, which can move the gradients at and beside Au. In our tests it moved some heavy elements' by next to nothing, and Bi's in Bi₂Se₃ by over half."], "caution": "Some of these results are doubtful; see the notes after them.", "values": {"sites": {"Ag1": {"Vzz_1e21_V_per_m2": -1.79, "asymmetry": 0.0}, "Ag2": {"Vzz_1e21_V_per_m2": -0.85, "asymmetry": 0.0}, "Au1": {"Vzz_1e21_V_per_m2": 3.6, "asymmetry": 0.0, "Vzz_axis": "along c", "isotope": "197Au", "quadrupole_coupling_size_MHz": 47.6, "highest_NQR_line_MHz": 23.8}, "Au2": {"Vzz_1e21_V_per_m2": 4.14, "asymmetry": 0.0, "Vzz_axis": "along c", "isotope": "197Au", "quadrupole_coupling_size_MHz": 54.8, "highest_NQR_line_MHz": 27.4}, "Au3": {"Vzz_1e21_V_per_m2": 5.66, "asymmetry": 0.0, "Vzz_axis": "along c", "isotope": "197Au", "quadrupole_coupling_size_MHz": 74.9, "highest_NQR_line_MHz": 37.4}, "Al": {"Vzz_1e21_V_per_m2": -0.16, "asymmetry": 0.0, "isotope": "27Al", "quadrupole_coupling_size_MHz": 0.56, "highest_NQR_line_MHz": 0.168}}}, "structure": {"cell": {"a": 2.967, "c": 19.447}, "sites": [["Ag", "2g", 0, 0, 0.1025], ["Ag", "2g", 0, 0, 0.3072], ["Au", "1c", 0.5, 0.5, 0], ["Au", "2h", 0.5, 0.5, 0.205], ["Au", "2h", 0.5, 0.5, 0.4141], ["Al", "1b", 0, 0, 0.5]], "relaxed_in": "r²SCAN", "starting_structure": "a calculated one from the Alexandria database"}, "ground_state": {"method": "r²SCAN", "program": "dft", "energy_above_hull_meV_per_atom": 14, "magnetic_order": "none"}, "notes_on_the_results": {"notes": ["At Au1, a coarser mesh of k-points changes the gradient by 7%.", "By Löwdin's projections in the DFT code, Au1's d orbitals hold 9.80 electrons, and dxy + dx²−y² − (dxz + dyz)/2 − dz² is −0.01, with z along the axis of Vzz; Au2's d orbitals hold 9.80 electrons, and dxy + dx²−y² − (dxz + dyz)/2 − dz² is −0.01, with z along the axis of Vzz; Au3's d orbitals hold 9.67 electrons, and dxy + dx²−y² − (dxz + dyz)/2 − dz² is −0.01, with z along the axis of Vzz. These counts move charge from anions to cations, so they compare only between sites with like neighbours, and to about 0.03 electron. A positive imbalance makes Vzz more positive, but uneven p orbitals, which aren't counted, often outweigh it.", "The gradient at Au1, Au2 and Au3 is less sure than the known error says. Those of linear gold(I) were 11 to 38% too small, and those of square-planar gold(III) up to 1.9 mm/s off, most of all where the measured one is near zero.", "At Ag1, Ag2 and Al, a coarser mesh of k-points may change the gradient by up to a quarter, or by 0.04 × 10²¹ V/m² where it is small."]}, "run_times": {"this_property": ["r²SCAN single point with electric field gradients (10 atoms, 2,352 k-points): 66 s on 4 vCPUs (Intel Xeon).", "r²SCAN single point with electric field gradients on a coarser k-mesh as a check (10 atoms, 1,156 k-points): 94 s on 4 vCPUs (Intel Xeon).", "r²SCAN single point (10 atoms, 576 k-points): 33 s on 4 vCPUs (AMD EPYC).", "Together these used 13 vCPU-minutes."]}}